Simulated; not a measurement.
{"formula": "LiNiGeO4", "space_group": "Imma", "property": "effective masses", "method": {"name": "r²SCAN+U without spin–orbit coupling or phonons, as the bare bands' conductivity masses, averaged over each edge's carriers at 300 K", "program": "The DFT code and BoltzTraP2 26.3.1", "known_error": "We have no test on magnets, whose masses depend strongly on the functional and the U."}, "notes": ["A carrier's mass is the harmonic mean over directions.", "The distance to the next band is the least at one k-point, among the states within 0.1 eV of the edge.", "A density-of-states mass is that of one band with both spins which would hold as many carriers.", "The moments are held in their order, which a real crystal may have lost at 300 K. Another order, even of nearly the same energy, can halve or double a heavy mass.", "These masses can depend strongly on the U, and with the same U two codes differed by a quarter in one of our tests. Real carriers in such a crystal may hop as small polarons, which are left out.", "Coordinates of k are in the reciprocal axes of the conventional cell.", "The remaining notes are on the crystal's structure and ground state.", "In our tests on oxides, the gap in r²SCAN with a U missed measured ones by 0.5 eV on average, and was about as often too wide as too narrow.", "r²SCAN+U can choose the wrong magnetic order, or give one to a crystal that really has none."], "caution": "Some of these results are doubtful; see the notes after them.", "values": {"electron_mass_mₑ": 2.2, "electron_masses_by_direction_mₑ": {"along b": 1.6, "along a": 2.7, "along c": 2.9}, "electron_density_of_states_mass_mₑ": 3.2, "effective_density_of_conduction_states_at_300_K_per_cm3": 1.4e+20, "conduction_bottom_at": "near k = (0.5, 0.44, 0.5)", "distance_to_the_next_conduction_band_of_its_spin_eV": 0.0, "distance_to_the_conduction_bottom_of_the_other_spin_eV": 1.56, "hole_mass_mₑ": 2.1, "hole_masses_by_direction_mₑ": {"along c": 1.3, "along b": 2.9, "along a": 3.1}, "hole_density_of_states_mass_mₑ": 1.5, "effective_density_of_valence_states_at_300_K_per_cm3": 4.4e+19, "valence_top_at": "Γ", "distance_to_the_next_valence_band_of_its_spin_eV": 0.06, "distance_to_the_valence_top_of_the_other_spin_eV": 1.21}, "structure": {"cell": {"a": 5.635, "b": 5.635, "c": 8.465}, "sites": [["Li", "4e", 0, 0.25, 0.6191], ["Ni", "4a", 0, 0, 0], ["Ge", "4c", 0.25, 0.25, 0.25], ["O", "8h", 0, 0.0261, 0.2487], ["O", "8i", 0.2237, 0.25, 0.0231]], "relaxed_in": "r²SCAN+U (U = 2.4 eV on Ni)", "starting_structure": "a calculated one, made by putting other elements into a structure from the Materials Project or the Crystallography Open Database and relaxing it with the learned potential PET-OMat"}, "ground_state": {"method": "r²SCAN+U", "program": "dft", "energy_above_hull_meV_per_atom": 7, "magnetic_order": "ferromagnetic"}, "notes_on_the_results": {"notes": ["The gap of these bands, 0.48 eV, is well under HSE06's, 2.03, but HSE06 can overstate the gaps of such compounds, so either may be the nearer.", "The real crystal may be a metal, without these band edges."]}, "run_times": {"this_property": ["r²SCAN+U single point with band energies, 7 runs (14 atoms, 320 k-points, spin-polarised): from 8 s (bands at 69 k-points) to 35 s (bands at 320 k-points) on 16 vCPUs, summing to 2.2 min.", "BoltzTraP2, band interpolation and Boltzmann transport (14 atoms, 4 bands, 625 irreducible k-points): 24 s on 4 vCPUs (Intel Xeon).", "Together these used 36 vCPU-minutes."]}}